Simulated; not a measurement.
{"formula": "SnGeCl4", "space_group": "C2/m", "property": "refractive index and optical absorption", "method": {"name": "r²SCAN+rVV10 by independent particles, moved to HSE06's gap, without excitons, local fields, phonons or spin–orbit coupling", "program": "dft", "known_error": "In our tests on 54 crystals with direct gaps over 1.2 eV, it missed the refractive index measured below the gap by 3% on average, while Abbe numbers were about a quarter too high, and absorption near the edge was often only half the measured."}, "notes": ["Local fields would lower the index and the absorption most for light polarised perpendicular to its layers. In our tests on four layered semiconductors, that index less the one within the layers was 0.2 to 0.6 too high, so a large birefringence may be half the real one, and a small one many times too small or of the wrong sign.", "The onsets share the error of HSE06's gap. In our tests on 31 oxides and halides of Zn, Cd, Ga, In, Ge, Sn or Sb, HSE06's gap was nearly always narrower than the measured one, by 0.55 eV on average.", "Coordinates of k are in the reciprocal axes of the conventional cell.", "The remaining notes are on the crystal's structure and ground state.", "The gap of a halide in r²SCAN+rVV10 is typically 25 to 35% too narrow, by our tests."], "structure": {"cell": {"a": 11.685, "b": 4.038, "c": 7.093, "beta": 102.02}, "sites": [["Sn", "2a", 0, 0, 0], ["Ge", "2d", 0, 0.5, 0.5], ["Cl", "4i", 0.1252, 0, 0.3915], ["Cl", "4i", 0.3683, 0, 0.1419]], "relaxed_in": "r²SCAN+rVV10", "starting_structure": "a calculated one from the Alexandria database"}, "values": {"refractive_index_at_long_wavelengths": 2.17, "electronic_permittivity": 4.71, "refractive_index_at_589_nm": 2.27, "refractive_index_at_589_nm_by_polarisation": {"perpendicular to the bc plane": 2.19, "along b": 2.3, "along c": 2.31}, "birefringence_at_long_wavelengths": 0.112, "birefringence_at_589_nm": 0.12, "abbe_number": 17, "onset_of_direct_absorption_at_1_per_μm_eV": 3.54, "onset_above_band_gap_eV": 0.34, "onset_of_direct_absorption_at_10_per_μm_eV": 4.23, "direct_absorption_at_589_nm_per_μm": 0, "efficiency_of_an_ideal_solar_cell_0.5_μm_thick_by_direct_absorption_percent": 1.0}, "ground_state": {"method": "r²SCAN+rVV10", "program": "dft", "energy_above_hull_meV_per_atom": 102, "magnetic_order": "none"}, "notes_on_the_results": {"notes": ["Every transition is moved up by 0.65 eV, which makes the least direct gap 3.45 eV, as in HSE06. The band gap in HSE06 is 3.19 eV, and without phonons nothing is absorbed between the two.", "The transition across r²SCAN+rVV10's least direct gap, at the zone-boundary point k = (1, 0, 0), is weak: its Kane energy 2|p|²/m is 0.71 eV, as a mean over polarisations. The first transition at that point whose mean Kane energy is 1 eV or more lies 1.65 eV higher.", "Some polarisation reaches 1 per μm at 3.46 eV, and at 3.85 eV all of them do, a spread of 0.39 eV. The first polarisation lies nearly perpendicular to the bc plane and the last along b, 90° apart.", "Up to 10 eV, the mean ε₂, smoothed by 0.1 eV, has a peak of 13 at 5.9 eV.", "Sunlight (AM1.5G) offers 1.1 mA/cm² above the band gap of 3.19 eV, of which a film 500 nm thick on a mirror, with no reflection at its front, absorbs 0.4 by direct transitions. With only the radiative loss of a perfect absorber with that gap, a film's efficiency would be 1.0%."]}, "run_times": {"this_property": ["HSE06 single point with band energies (6 atoms, 72 k-points, bands at 6 k-points): 13 s on 16 vCPUs (Intel Xeon).", "r²SCAN+rVV10 single point with independent-particle optics (6 atoms, 108 k-points, 58 bands, k·p interpolation between the k-points): 49 s on 4 vCPUs (Intel Xeon).", "r²SCAN+rVV10 single point with independent-particle optics (6 atoms, 108 k-points, 1 k-point for the optics, 14 empty bands): 29 s on 4 vCPUs (Intel Xeon).", "Together these used 8.7 vCPU-minutes."]}}